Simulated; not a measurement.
{"formula": "Sr2AuGa7", "space_group": "P-4m2", "property": "Mössbauer parameters", "of": {"nucleus": "197Au"}, "method": {"name": "r²SCAN", "program": "dft", "known_error": "Those of linear gold(I) were 11 to 38% too small, and those of square-planar gold(III) up to 1.9 mm/s off, most of all where the measured one is near zero."}, "notes": ["Spin–orbit coupling is left out, which can move the gradients at and beside Au. In our tests it moved some heavy elements' by next to nothing, and Bi's in Bi₂Se₃ by over half.", "The line was fitted to shifts from −1.47 to +2.45 mm/s, so one outside that range may be further off."], "values": {"sites": {"Au": {"isomer_shift_mm_per_s": null, "quadrupole_splitting_mm_per_s": -1.36, "Vzz_1e21_V_per_m2": -12.8, "asymmetry": 0, "Vzz_axis": "along c"}}}, "structure": {"cell": {"a": 4.411, "c": 10.77}, "sites": [["Sr", "2g", 0, 0.5, 0.2494], ["Au", "1a", 0, 0, 0], ["Ga", "1b", 0.5, 0.5, 0], ["Ga", "1c", 0.5, 0.5, 0.5], ["Ga", "1d", 0, 0, 0.5], ["Ga", "2g", 0, 0.5, 0.6325], ["Ga", "2g", 0, 0.5, 0.868]], "relaxed_in": "r²SCAN", "starting_structure": "a calculated one from the Alexandria database"}, "ground_state": {"method": "r²SCAN", "program": "dft", "energy_above_hull_meV_per_atom": 20, "magnetic_order": "none"}, "notes_on_the_results": {"notes": ["The parameters are for atoms at rest. Velocities are for the γ ray of 77.3 keV. The splitting has the sign of eQVzz, for the ground level's tabulated quadrupole moment Q of +547 mb (Stone, IAEA, INDC(NDS)-0833, 2021).", "At Au the isomer shift comes out as +3.17 mm/s.", "By Löwdin's projections in the DFT code, Au's d orbitals hold 9.58 electrons, and dxy + dx²−y² − (dxz + dyz)/2 − dz² is +0.01, with z along the axis of Vzz. These counts move charge from anions to cations, so they compare only between sites with like neighbours, and to about 0.03 electron. A positive imbalance makes Vzz more positive, but uneven p orbitals, which aren't counted, often outweigh it.", "The isomer shift is against a source in Pt, from the density at the nucleus by a straight line that is fitted to the measured shifts of 12 sites. It misses those by nearly a fifth of their range, so the shift isn't given as a value.", "The remaining notes are on the crystal's structure and ground state.", "Another structure of this formula, one built by analogy with a form of Ca₂AuGa₇, in space group P4mm, lies 19 meV per atom below the crystal."]}, "run_times": {"this_property": ["r²SCAN single point with electric field gradients (10 atoms, 1,960 k-points): 75 s on 4 vCPUs (Intel Xeon).", "r²SCAN single point with electric field gradients on a coarser k-mesh as a check (10 atoms, 864 k-points): 66 s on 4 vCPUs (Intel Xeon).", "r²SCAN single point (10 atoms, 432 k-points): 33 s on 4 vCPUs (AMD EPYC).", "Together these used 12 vCPU-minutes."]}}